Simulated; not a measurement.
{"formula": "Cu2CdGeSeS3", "space_group": "Cm", "property": "lattice thermal conductivity", "of": {"temperature_K": 300}, "method": {"name": "the phonons' Boltzmann equation with three-phonon, four-phonon and isotope scattering, and wave-like tunnelling between branches, on forces from r²SCAN", "program": "The DFT code, phono3py 4.13 and FourPhonon 1.3, with our own scripts for the force constants", "known_error": "In our test of r²SCAN near 300 K on 44 crystals that are bonded in three dimensions, it lay typically 13% above single crystals' measured values and 50% above polycrystals', and one in ten was off by a factor of 2."}, "notes": ["Se and S are ordered here on sites with like surroundings, over which a real sample may mix them at random. The conductivity is the ordered model's. Scattering by disorder is left out, so the disordered alloy's may be several times lower, above all where it mixes unlike masses.", "The conductivity is a mean over directions, for the perfect lattice as it is at 0 K, whether or not that survives to this temperature.", "The force constants were fitted to the forces in 178 randomly displaced supercells, with Born charges found by perturbation theory with r²SCAN.", "The strongest bonds set the cubic forces' share, which says little of a loosely held atom.", "The carriers' medians are weighted by the heat that each mode carries, and that of the free path needn't be the product of the other two. These medians follow whichever modes still carry the heat, so more scattering can raise them.", "Branches are counted from the lowest at each wavevector.", "The phonons' mesh has 1,458 wavevectors, and a listed mode's share of the heat is that of all its equivalent wavevectors together. The modes nearest Γ also stand for the longer waves that the mesh misses, so their shares, and those of the lowest frequencies, depend on the mesh. The four-phonon rates are sampled at random, so the lifetime and share of a mode that is scattered mostly that way can be far off.", "Tunnelling between branches is in the conductivity, and is left out of the shares of the heat and of the medians.", "The grains' walls are taken to scatter every phonon. The values by axis within one grain have the bulk crystal's tunnelling.", "Wavevectors q are in the reciprocal axes of the conventional cell.", "The remaining notes are on the crystal's structure and ground state.", "r²SCAN puts Cu's and Ag's filled d levels too high, so such a compound's gap is typically 0.6 to 1.1 eV too narrow, and can close."], "values": {"conductivity_W_per_m_K": 4.2, "conductivity_by_axis_W_per_m_K": {"a": 4.8, "b": 4.5, "c": 3.9}, "principal_conductivities_W_per_m_K": [3.4, 4.5, 4.8], "isotopically_pure_conductivity_W_per_m_K": 4.2, "conductivity_in_100_nm_grains_W_per_m_K": 1.9, "conductivity_by_axis_within_one_100_nm_grain_W_per_m_K": {"a": 2.1, "b": 2.1, "c": 1.7}, "frequency_below_which_heat_is_carried_in_100_nm_grains_cm-1": {"50%": 40, "90%": 82}, "percent_of_heat_by_the_lowest_three_branches_in_100_nm_grains": 80, "lattice_thermal_diffusivity_mm2_per_s": 2.3, "isochoric_heat_capacity_MJ_per_m3_K": 1.86, "heat_carriers": {"median_free_path_nm": 130, "median_speed_km_per_s": 2.3, "median_lifetime_ps": 53, "percent_of_heat_capacity_that_carries_half_the_heat": 0.27}, "frequency_below_which_heat_is_carried_cm-1": {"50%": 32, "90%": 59}, "percent_of_heat_by_frequency_cm-1": {"0 to 20": 23, "20 to 30": 25, "30 to 40": 25, "40 to 50": 11, "50 to 60": 6, "60 to 70": 3, "70 to 80": 2, "over 80": 5}, "percent_of_heat_by_branch": {"1": 34, "2": 32, "3": 25, "4": 1, "5": 2, "6": 2, "7 to 24": 4}, "modes_that_carry_the_most_heat": [{"branch": 1, "at": "q = (1/9, 1/9, 0)", "equivalent_wavevectors": 4, "frequency_cm-1": 16, "speed_km_per_s": 2.6, "lifetime_ps": 180, "percent_of_heat": 3.2}, {"branch": 3, "at": "q = (1/9, 1/9, 0)", "equivalent_wavevectors": 4, "frequency_cm-1": 35, "speed_km_per_s": 4.4, "lifetime_ps": 62, "percent_of_heat": 3.2}, {"branch": 3, "at": "q = (1/9, 1/9, −1/9)", "equivalent_wavevectors": 4, "frequency_cm-1": 35, "speed_km_per_s": 4.4, "lifetime_ps": 63, "percent_of_heat": 3.2}, {"branch": 3, "at": "q = (0, 1/9, 0)", "equivalent_wavevectors": 2, "frequency_cm-1": 23, "speed_km_per_s": 4.8, "lifetime_ps": 100, "percent_of_heat": 3.1}, {"branch": 3, "at": "q = (1/9, 0, 0)", "equivalent_wavevectors": 2, "frequency_cm-1": 30, "speed_km_per_s": 4.9, "lifetime_ps": 76, "percent_of_heat": 3.0}, {"branch": 3, "at": "q = (1/9, 0, −1/9)", "equivalent_wavevectors": 2, "frequency_cm-1": 30, "speed_km_per_s": 4.8, "lifetime_ps": 72, "percent_of_heat": 2.8}, {"branch": 1, "at": "q = (1/9, 1/9, −1/9)", "equivalent_wavevectors": 4, "frequency_cm-1": 16, "speed_km_per_s": 2.5, "lifetime_ps": 160, "percent_of_heat": 2.7}, {"branch": 2, "at": "q = (1/9, 0, 0)", "equivalent_wavevectors": 2, "frequency_cm-1": 13, "speed_km_per_s": 2.3, "lifetime_ps": 260, "percent_of_heat": 2.3}], "heat_capacity_weighted_anharmonic_linewidth_percent_of_frequency": 2.8, "cubic_forces_at_classical_thermal_displacements_percent_of_harmonic": 22, "four_phonon_percent_of_heat_carrying_phonons_scattering": 15, "tunnelling_percent_of_conductivity": 3}, "structure": {"cell": {"a": 7.872, "b": 7.862, "c": 6.581, "beta": 126.17}, "sites": [["Cu", "4b", 0, 0.2353, 0], ["Cd", "2a", 0.4909, 0, 0.4775], ["Ge", "2a", 0.9838, 0, 0.4829], ["Se", "2a", 0.3571, 0, 0.762], ["S", "2a", 0.8914, 0, 0.7488], ["S", "4b", 0.3561, 0.2743, 0.2184]], "relaxed_in": "r²SCAN", "starting_structure": "a calculated one from the Open Quantum Materials Database"}, "ground_state": {"method": "r²SCAN", "program": "dft", "energy_above_hull_meV_per_atom": 14, "magnetic_order": "none"}, "notes_on_the_results": {"notes": ["The direction of the lowest principal value lies 3° from the normal to a and b.", "The conductivity would be 18% higher without four-phonon scattering, and unchanged in the relaxation-time approximation.", "Our own correction for the longest sound waves, which phono3py's mesh samples poorly, gives 17% of the conductivity.", "Tunnelling isn't calculated again for the mean values without four-phonon scattering, with one isotope of each element and in grains, but is held at 0.11 W/(m K).", "By the fitted force constants, the lowest optical mode at Γ is 57 cm⁻¹, moving the atoms mostly along b, with 45% of its kinetic energy on Cd, 33% on Cu and 11% on Se; and the lowest mode of the waves that double the cell, at q = (1, 0, 1/2), is 47 cm⁻¹, with 56% of its kinetic energy on Cd and 25% on Se.", "A separate calculation of its harmonic spectrum, by frozen waves, found no imaginary mode at its own wavevectors."]}, "run_times": {"this_property": ["Drawing of randomly displaced supercells: 1 s on 4 vCPUs (Intel Xeon).", "r²SCAN single point, 74 runs: from 12 s (40 atoms, 12 k-points) to 28 s (40 atoms, 24 k-points) on 16 vCPUs (AMD EPYC), summing to 21 min.", "r²SCAN single point, 108 runs: from 21 s (24 atoms, 12 k-points) to 45 s (40 atoms, 2×2×2 k-mesh) on 4 vCPUs (AMD EPYC), summing to 60 min.", "r²SCAN DFPT permittivity and Born charges with their ground state (8 atoms, 245 k-points, further k-points of its own for the field's response): 9.6 min on 4 vCPUs (Intel Xeon Platinum 8488C).", "phono3py and FourPhonon, phonon Boltzmann transport with three-phonon scattering and randomly sampled four-phonon processes, after a fit of force constants to given forces (8 atoms, 1,458 three-phonon q-points): 4.1 min on 16 vCPUs (AMD EPYC).", "Together these used 11 vCPU-hours."]}}